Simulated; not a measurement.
{"material": "Si/Ge on Si₀.₅Ge₀.₅(110)", "family": "junctions of silicon, germanium and tin", "design": {"substrate": "Si0.5Ge0.5", "face": "110", "first": "Si", "second": "Ge"}, "junction": "Si/Ge on Si₀.₅Ge₀.₅(110)", "substrate": "Si0.5Ge0.5", "face": "110", "method": "VASP. Each layer is strained to the substrate's lattice and relaxed in r²SCAN+rVV10. Its band edges are HSE06's, plus the shift that spin–orbit coupling gives the valence edge in r²SCAN. A superlattice of the two, relaxed in r²SCAN, lines them up. An alloy's conduction edge is the centre of its lowest unfolded valley.", "check_against_measurements": {"summary": "Against 19 measured junctions on (001), the barrier for holes missed by 0.10 eV on average, which passed narrowly. Most were measured by only one laboratory each, 17 have pure silicon as one side, and only three differ in tin, by up to 10%. The four barriers for electrons all join silicon to alloys with at most 35% germanium, so those in germanium-rich or tin alloys are unchecked, as are junctions of germanium with its tin alloys, the (110) face and the gaps.", "properties": {"barrier for holes": {"bar": "met", "least_change_taken_as_resolved": "0.2 eV"}, "barrier for electrons": {"bar": "missed, with only four measured junctions against the six needed, though those were 0.05 eV off on average", "least_change_taken_as_resolved": "0.2 eV"}}}, "limits": "The atoms are at rest and the interfaces abrupt. Each layer is taken as coherent and uniform, whether or not it could be grown so. This method's gaps are mostly too small, by up to about 0.3 eV in cubic III–V compounds, 0.5 in cubic II–VI ones and 0.9 in ZnO, so it can close a narrow gap that is really open.", "definition": "A barrier is the step in energy that a carrier meets in passing from the first layer into the second, as the mean of the superlattice's two interfaces. For electrons it is the second layer's conduction edge less the first's, and for holes the first layer's valence edge less the second's.", "barriers_eV": {"HSE06": {"electrons": 0.392, "holes": -0.736}, "HSE06 with spin–orbit coupling": {"electrons": 0.392, "holes": -0.819}}, "alignment_as_calculated": "of type II, with electrons in the first layer and holes in the second, whose edges lie 0.16 eV apart (within the method's error of touching)", "first_layer": {"material": "Si", "cell": "four atoms", "unstrained_a_by_Vegards_law_A": 5.432, "mean_strain_in_plane_percent": 2.01, "strain_along_growth_axis_percent": -0.91, "mean_tensile_stress_in_plane_GPa": 4.3, "mean_bond_lengths_A": {"Si–Si": 2.377}, "band_gap_eV": {"HSE06": 0.977, "HSE06 with spin–orbit coupling": 0.975}, "HSE06_valleys_above_conduction_edge_eV": {"Δ": [-0.0, -0.0, 0.07], "X": [0.16, 0.16, 0.06], "L": [0.81, 0.81, 1.1, 1.1], "Γ": [1.96]}, "r2SCAN_splitting_of_top_two_valence_bands_eV": 0.242, "structure_before_relaxing": {"cell_A": [[3.918, 0.0, 0.0], [0.0, 5.541, 0.0], [0.0, 0.0, 3.795]], "symbols": ["Si", "Si", "Si", "Si"], "positions_A": [[0.0, 0.0, 0.949], [0.0, 1.385, 2.847], [1.959, 2.77, 2.847], [1.959, 4.156, 0.949]]}, "structure_after_relaxing": {"cell_A": [[3.918, 0.0, 0.0], [0.0, 5.541, 0.0], [0.0, 0.0, 3.806]], "symbols": ["Si", "Si", "Si", "Si"], "positions_A": [[-0.0, -0.009, 0.951], [0.0, 1.394, 2.854], [1.959, 2.761, 2.854], [1.959, 4.165, 0.951]]}}, "second_layer": {"material": "Ge", "cell": "four atoms", "unstrained_a_by_Vegards_law_A": 5.65, "mean_strain_in_plane_percent": -1.93, "strain_along_growth_axis_percent": 0.99, "mean_tensile_stress_in_plane_GPa": -3.6, "mean_bond_lengths_A": {"Ge–Ge": 2.423}, "band_gap_eV": {"HSE06": 0.632, "HSE06 with spin–orbit coupling": 0.548}, "HSE06_valleys_above_conduction_edge_eV": {"L": [0.36, 0.36, 0.0, 0.0], "Δ": [0.32, 0.32, 0.11], "X": [0.52, 0.52, 0.15], "Γ": [0.42]}, "r2SCAN_splitting_of_top_two_valence_bands_eV": 0.122, "structure_before_relaxing": {"cell_A": [[3.918, 0.0, 0.0], [0.0, 5.541, 0.0], [0.0, 0.0, 4.042]], "symbols": ["Ge", "Ge", "Ge", "Ge"], "positions_A": [[0.0, 0.0, 1.011], [0.0, 1.385, 3.032], [1.959, 2.77, 3.032], [1.959, 4.156, 1.011]]}, "structure_after_relaxing": {"cell_A": [[3.918, 0.0, 0.0], [0.0, 5.541, 0.0], [0.0, 0.0, 4.035]], "symbols": ["Ge", "Ge", "Ge", "Ge"], "positions_A": [[-0.0, 0.011, 1.009], [0.0, 1.374, 3.026], [1.959, 2.782, 3.026], [1.959, 4.144, 1.009]]}}, "superlattice_before_relaxing": {"cell_A": [[3.918, 0.0, 0.0], [0.0, 5.541, 0.0], [0.0, 0.0, 31.362]], "symbols": ["Si", "Si", "Si", "Si", "Si", "Si", "Si", "Si", "Si", "Si", "Si", "Si", "Si", "Si", "Si", "Si", "Ge", "Ge", "Ge", "Ge", "Ge", "Ge", "Ge", "Ge", "Ge", "Ge", "Ge", "Ge", "Ge", "Ge", "Ge", "Ge"], "positions_A": [[0.0, 5.532, 0.951], [0.0, 1.394, 2.854], [1.959, 2.761, 2.854], [1.959, 4.165, 0.951], [0.0, 5.532, 4.757], [0.0, 1.394, 6.66], [1.959, 2.761, 6.66], [1.959, 4.165, 4.757], [0.0, 5.532, 8.563], [0.0, 1.394, 10.466], [1.959, 2.761, 10.466], [1.959, 4.165, 8.563], [0.0, 5.532, 12.369], [0.0, 1.394, 14.272], [1.959, 2.761, 14.272], [1.959, 4.165, 12.369], [0.0, 0.011, 16.232], [0.0, 1.374, 18.249], [1.959, 2.782, 18.249], [1.959, 4.144, 16.232], [0.0, 0.011, 20.267], [0.0, 1.374, 22.284], [1.959, 2.782, 22.284], [1.959, 4.144, 20.267], [0.0, 0.011, 24.301], [0.0, 1.374, 26.318], [1.959, 2.782, 26.318], [1.959, 4.144, 24.301], [0.0, 0.011, 28.336], [0.0, 1.374, 30.353], [1.959, 2.782, 30.353], [1.959, 4.144, 28.336]]}, "superlattice_after_relaxing": {"cell_A": [[3.918, 0.0, 0.0], [0.0, 5.541, 0.0], [0.0, 0.0, 31.362]], "symbols": ["Si", "Si", "Si", "Si", "Si", "Si", "Si", "Si", "Si", "Si", "Si", "Si", "Si", "Si", "Si", "Si", "Ge", "Ge", "Ge", "Ge", "Ge", "Ge", "Ge", "Ge", "Ge", "Ge", "Ge", "Ge", "Ge", "Ge", "Ge", "Ge"], "positions_A": [[-0.0, 5.517, 0.982], [-0.0, 1.399, 2.863], [1.959, 2.757, 2.863], [1.959, 4.18, 0.982], [-0.0, 5.531, 4.76], [-0.0, 1.395, 6.661], [1.959, 2.761, 6.661], [1.959, 4.166, 4.76], [0.0, 5.531, 8.563], [0.0, 1.396, 10.464], [1.959, 2.76, 10.464], [1.959, 4.165, 8.563], [0.0, 5.527, 12.362], [0.0, 1.41, 14.242], [1.959, 2.746, 14.242], [1.959, 4.169, 12.362], [0.0, 0.025, 16.199], [0.0, 1.369, 18.235], [1.959, 2.786, 18.235], [1.959, 4.13, 16.199], [0.0, 0.013, 20.259], [-0.0, 1.372, 22.281], [1.959, 2.783, 22.281], [1.959, 4.142, 20.259], [-0.0, 0.013, 24.303], [-0.0, 1.372, 26.325], [1.959, 2.784, 26.325], [1.959, 4.143, 24.303], [-0.0, 0.016, 28.349], [-0.0, 1.36, 30.386], [1.959, 2.796, 30.386], [1.959, 4.14, 28.349]]}, "run_times": ["r²SCAN+rVV10 relaxation of a strained layer in VASP, 2 runs (4 atoms): 57 to 152 s each on 16 vCPUs (AMD EPYC, Intel Xeon).", "r²SCAN and HSE06 levels of a strained layer in VASP, 2 runs (4 atoms): 22 to 218 s each on 16 vCPUs (AMD EPYC, Intel Xeon).", "r²SCAN levels of a strained layer, without and with spin–orbit coupling, in VASP, 2 runs (4 atoms): 19 to 52 s each on 16 vCPUs (AMD EPYC, Intel Xeon).", "r²SCAN relaxation of the superlattice in VASP (32 atoms): 540 s on 16 vCPUs (AMD EPYC)."]}